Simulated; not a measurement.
{"formula": "Sr4AuGa", "space_group": "P4/mmm", "property": "magnetic ground state among collinear orders", "method": {"name": "r²SCAN+rVV10", "program": "dft", "known_error": "On metals with no moment on V to Ni or in an f shell in our tests, it told rightly whether a magnet has a net moment or is an antiferromagnet in 4 of 7, gave moments to 7 of 18 that have no magnetic order, and made weak magnets' moments several times too large. Its competing phases and elements may have used any of our builds. Put on one zero, their energies agreed within 0.13 meV per atom in nine of ten, but about one magnetic run in fifty ended in another state."}, "notes": ["The moments are spins alone, and a site's is that within a sphere whose radius is about 0.4 of its atom's shortest bond.", "A label such as Sr2 counts that element's sites, in the structure's order.", "The values with spin–orbit coupling rest on a further run, with no atom moved and the spins started along c. All the others leave it out."], "caution": "Some of these results are doubtful; see the notes after them.", "values": {"magnetic_order": "antiferromagnetic", "kind_of_order_is_decided_in_this_method": true, "net_moment_μB_per_formula_unit": 0.0, "site_moments_μB": {"Sr2": [0.04, -0.04], "Ga": [0.14, -0.14]}, "with_spin_orbit": {"sizes_of_spin_moments_μB": {"Ga": 0.15}}, "without_it_on_the_same_k_points": {"sizes_of_spin_moments_μB": {"Ga": 0.16}}, "list_of_orders": [{"order": "the ground state's order", "energy_meV_per_magnetic_atom": -14.2}, {"order": "parallel spins", "energy_meV_per_magnetic_atom": 0}, {"order": "no moments", "energy_meV_per_magnetic_atom": 4.2}]}, "structure": {"cell": {"a": 3.877, "c": 14.4}, "sites": [["Sr", "2g", 0, 0, 0.3695], ["Sr", "2h", 0.5, 0.5, 0.1255], ["Au", "1a", 0, 0, 0], ["Ga", "1d", 0.5, 0.5, 0.5]], "relaxed_in": "r²SCAN+rVV10", "starting_structure": "a calculated one from the Alexandria database"}, "ground_state": {"method": "r²SCAN+rVV10", "program": "dft", "energy_above_hull_meV_per_atom": 43}, "notes_on_the_results": {"notes": ["By their coarse meshes of k-points, the list's energies can be several meV off.", "Spins are parallel out to 13.98 Å, and opposed in all of the Ga–Ga pairs at 14.40 Å and in all at 14.91 Å. The spins form alternating (001) layers, 14.4 Å apart. Only some starts reach its moments, and DFT often gives such a metal moments that the real one lacks, so this one's may not be real.", "This is the lowest state found from five collinear starts. The list's distances and energies, per Ga, are from rougher runs with fewer k-points, on the structure relaxed from parallel spins. With the two compared states relaxed and with the full k-points, this state lies 20 meV per Ga below parallel spins. Most of the moment lies outside the spheres of the atoms that count as magnetic, so these energies aren't couplings between those atoms' spins."]}}